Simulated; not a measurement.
{"formula": "CrCo2ZnC", "space_group": "P4/mmm", "property": "Bader charges", "method": {"name": "r²SCAN, with Bader's analysis of the density", "program": "our DFT code", "known_error": "In our tests on over 100 crystals, our DFT code's and VASP's mean charges of an element differed by 0.01 e in the median, and by about 0.3 e at most, in perchlorates, where our DFT code's match a calculation with all the electrons."}, "notes": ["A Bader charge is not an oxidation state: in a salt it's usually smaller, and in an alloy it also counts how the atoms share the space.", "Our own script averages the atoms' charges, and gives any maximum of the density on a bond between two like atoms of a non-metal or metalloid to those atoms.", "Electrons between the atoms, as in an electride, count as an atom's unless the density has a maximum there.", "The remaining notes are on the crystal's structure and ground state.", "r²SCAN puts the magnetic metals Cr, Fe and Co too low in energy beside many of their compounds, so one that has been made can seem unstable, most of all where that element is among its competing phases.", "r²SCAN can give a metal moments that are too large, or that the real one lacks, and can choose the wrong order."], "structure": {"cell": {"a": 3.764, "c": 3.853}, "sites": [["Cr", "1a", 0, 0, 0], ["Co", "2e", 0, 0.5, 0.5], ["Zn", "1c", 0.5, 0.5, 0], ["C", "1b", 0, 0, 0.5]], "relaxed_in": "r²SCAN", "starting_structure": "a calculated one from the Alexandria database"}, "values": {"mean_charges_e": {"Cr": 0.93, "Co": 0.23, "Zn": 0.01, "C": -1.41}, "mean_basin_volumes_Å3": {"Cr": 10.1, "Co": 11.3, "Zn": 13.3, "C": 8.7}}, "ground_state": {"method": "r²SCAN", "program": "our DFT code", "energy_above_hull_meV_per_atom": 111, "magnetic_order": "ferromagnetic"}, "run_times": {"this_property": ["Our DFT code, r²SCAN single point with Bader charges (5 atoms, 1,600 k-points, spin-polarised): 69 s on 4 vCPUs (Intel Xeon)."]}}